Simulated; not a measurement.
{"formula": "GaZrS", "space_group": "P4/nmm", "property": "plasma frequency and Fermi velocity", "method": {"name": "r²SCAN", "program": "The DFT code and BoltzTraP2 26.3.1", "known_error": "In our tests on 28 metals, its plasma frequencies missed the measured ones by 13% in the median and were mostly too high, most of all in the magnets Fe and FeSn, at 1.7 and 2.6 times the measured."}, "notes": ["BoltzTraP2 interpolated the bands from 1140 irreducible k-points. The sums over the Fermi surface are at 300 K, without spin–orbit coupling. The plasma frequency is Drude's, unscreened. All electrons are taken to have one mean free path λ, which isn't calculated. Correlations that make electrons heavier are left out."], "values": {"plasma_frequency_eV": 4.57, "rms_fermi_velocity_1e5_m_per_s": 5.72, "resistivity_times_mean_free_path_1e-16_ohm_m2": 17.7, "lowest_plasma_frequency_eV": 1.2, "highest_plasma_frequency_eV": 5.53, "resistivity_times_mean_free_path_along_best_axis_1e-16_ohm_m2": 12.3, "resistivity_times_mean_free_path_along_worst_axis_1e-16_ohm_m2": 138}, "structure": {"origin_choice": 2, "cell": {"a": 3.588, "c": 8.347}, "sites": [["Ga", "2a", 0.75, 0.25, 0], ["Zr", "2c", 0.25, 0.25, 0.2841], ["S", "2c", 0.25, 0.25, 0.6194]], "relaxed_in": "r²SCAN", "starting_structure": "a calculated one from the Alexandria database"}, "ground_state": {"method": "r²SCAN", "program": "dft", "energy_above_hull_meV_per_atom": 29, "magnetic_order": "none"}, "notes_on_the_results": {"notes": ["The plasma frequency is 5.53 eV in the ab plane and 1.20 along c, with a root mean square of 4.57. On their own k-mesh, these sums have 0.44 states per eV and atom at the Fermi level.", "The resistivity times λ is 12.3 × 10⁻¹⁶ Ω m² in the ab plane and 138 along c, with a harmonic mean of 17.7."]}, "run_times": {"this_property": ["r²SCAN single point with band energies, 5 runs (6 atoms, 384 k-points): from 10 s (bands at 75 k-points) to 18 s (bands at 320 k-points) on 4 vCPUs (AMD EPYC), summing to 66 s.", "r²SCAN single point with band energies, 2 runs (6 atoms, 384 k-points): 6 s (bands at 455 k-points) and 10 s (bands at 1,140 k-points) on 16 vCPUs (AMD EPYC).", "BoltzTraP2, band interpolation and Boltzmann transport, 4 runs (6 atoms, 4 bands): from 6 s (75 irreducible k-points) to 13 s (1,140 irreducible k-points) on 4 vCPUs (Intel Xeon), summing to 33 s.", "Together these used 11 vCPU-minutes."]}}